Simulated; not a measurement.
{"film": "amorphous In–Ga–Zn oxide (In:Ga:Zn = 3:1:1)", "defect": "one added H", "method": "Plane-wave PAW DFT in VASP 6.6.1, with the potentials In_d, Ga_d_GW, Zn, O and H, at 450 eV, in a periodic amorphous cell of about 72 metal atoms, made self-consistent at the one k-point (¼, ¼, ¼). Each run begins with a rough one in PBEsol, which in a charged cell gives a BRMIX warning, as it starts from neutral atoms. Every run is a single point at a structure that r²SCAN relaxed in our DFT code, in a cell that a learned potential had quenched. A defect's structure is a minimum from a search about one site. It needn't be the lowest there, nor its charge the stable one. The cell has one defect for about 100 O, and a uniform background cancels any charge. Its O are matched to the perfect film's by the least movement, which also names any vacant site, and a distance from the defect is from the nearest of that site and its H. The O K edge is the absorption of X-rays by one O's 1s electron, in the dipole approximation, as the mean of three polarisations. The cell is made self-consistent, without spin, with a whole 1s electron or half of one taken from that O and from the cell, in the meta-GGA r²SCAN or LAK. With that density held, the empty levels are found at four special k-points. A line's energy is its level, plus the cost in total energy of the whole hole in the same functional, plus one constant for each method, which puts crystalline ZnO's highest peak at 537.6 eV, the median of seven published spectra, which span 1.1 eV. Lines are Gaussians, 1 eV wide at half height, and there are no vibrations or excitations of a second electron. Everything is for 528 to 548 eV. The edge is where the cross-section first reaches 0.25 Mb, the mean energy is weighted by it, and a peak is a maximum that stands out by 3% of the highest. An initial-state shift is the depth of r²SCAN's 1s level with no hole, less the mean in the perfect cell. For that, the levels of the half of the atoms that lie furthest from the defect are aligned with the perfect cell's. The O is the hydroxyl's, or at a vacancy the one within 4 Å whose level the vacancy changes most, up or down. It's compared with the O at the same site of the perfect film. A film's spectrum would be the mean over all its O. The initial-state shifts aren't corrected for the charged defect's periodic images or background. In, Ga and Zn count as bonded to O within 2.65, 2.35 and 2.5 Å, and to H within 2.45, 2.2 and 2.25, and H to O within 1.3.", "film's_making": "The film is modelled by 8 cubic, periodic and stoichiometric cells of 168 atoms, with no surface and no hydrogen of their own. A learned potential cooled each from a melt, at 10 K/ps from 1,900 to 700 K, at no pressure. r²SCAN relaxed the cells to zero pressure, though a cube keeps a shear stress of about 1 GPa, and aged them: it put a vacancy (neutral, and +2) or a proton at each O, or a hydride beside each metal atom, relaxed, undid that and relaxed again, and kept any form that was over 0.04 eV lower with no O–O or metal–metal bond. A wider search can still find lower ones. A sputtered or ALD film isn't made so, and its structure may differ.", "known_errors": "At three sites in r²SCAN with a whole hole, a 3×3×3 mesh in place of the four k-points changed the cross-section by 1% on average, and moved the edge and peaks by at most 0.1 eV, though a faint peak can come or go. No larger cell was tried, and no second code has repeated a spectrum.", "lab_check": "Six measured peaks of crystalline β-Ga₂O₃, In₂O₃ and Mg(OH)₂ were compared with our nearest ones. On the scale that we had fixed beforehand, from the highest peaks of ZnO and MgO, r²SCAN's with a whole hole were 1.0 eV off on average, or 30% of the peaks' spacing, which misses our bar of 15%. That matched different peaks of MgO, so after seeing the spectra we set the scale here on ZnO alone. On it the miss is 0.5 eV (15%) with a whole hole in either functional, which is no fresh test. Half a hole does as well on the oxides, but gives no separate first peak in the hydroxide. The heights weren't checked, and we found no measured spectrum of a film like these or of a defect.", "series": "O K edges: added H atoms in amorphous In–Ga–Zn oxide (In:Ga:Zn = 3:1:1)", "cell": {"name": "cell 3, site 118", "atoms_with_no_defect": "In42 Ga14 Zn14 O98", "side_Å": 13.0, "film's_density_g/cm³": 6.27}, "charge": "+1", "hydrogen_is": "a hydroxyl", "atoms_within_4_Å_of_the_defect_or_described_below,_by_their_numbers_in_this_cell,_xyz_in_Å": "H 168: 0.00 0.00 0.00; O 114: 0.87 0.26 0.34; O 157: -2.04 -0.83 -0.31; O 111: 0.42 -2.18 -1.23; Zn 59: -0.36 2.35 0.91; In 36: 1.94 -1.81 0.15; O 118: -1.79 1.96 -0.38; O 122: -0.86 1.08 2.34; O 160: 0.26 -2.27 1.48; Zn 65: -2.37 0.28 1.33; In 33: 1.02 0.07 2.57; O 101: 1.01 1.15 -2.31; Zn 69: -1.01 1.65 -2.05; In 41: 0.41 -0.87 -2.81; In 19: 2.58 1.37 -0.88; In 25: -1.62 -2.58 0.70; O 92: 1.37 3.00 0.19; O 84: 3.22 -0.65 -1.09; O 130: -1.49 -0.01 -3.14; O 107: 2.69 -1.08 1.98; Ga 46: -2.85 -0.74 -1.96; O 149: -2.43 -1.28 2.57", "O": "atom 114", "is": "a hydroxyl's O", "neighbours_(and_how_many_O_each_metal_has)": "In at 2.24 Å (5 O), In at 2.33 Å (6 O), In at 2.37 Å (6 O), Zn at 2.49 Å (5 O); H at 0.972 Å", "from_the_defect_Å": 0.97, "in_the_perfect_film": "In at 2.24 Å (6 O), In at 2.28 Å (5 O), In at 2.32 Å (6 O), Zn at 2.32 Å (5 O), In at 2.38 Å (6 O)", "moved_from_there_Å": 0.32, "initial-state_shift_in_r²SCAN_eV": 0.41, "of_which_the_change_from_the_perfect_film_eV": 0.98, "absorption_in_the_perfect_film": {"cross-section_in_Mb_at_every_0.5_eV_from_528_eV": {"r²SCAN, whole hole": "0.00 0.00 0.00 0.00 0.02 0.07 0.18 0.36 0.60 0.85 1.00 0.94 0.74 0.61 0.57 0.57 0.60 0.70 0.80 0.79 0.81 0.91 0.89 0.74 0.57 0.42 0.36 0.34 0.35 0.36 0.33 0.32 0.33 0.32 0.28 0.25 0.23 0.23 0.25 0.28 0.29", "r²SCAN, half a hole": "0.00 0.00 0.01 0.02 0.06 0.12 0.23 0.37 0.62 0.95 1.10 0.97 0.82 0.71 0.64 0.63 0.69 0.81 0.90 0.94 1.00 1.10 1.11 1.01 0.77 0.58 0.49 0.46 0.48 0.45 0.41 0.41 0.40 0.36 0.31 0.28 0.26 0.27 0.30 0.31 0.31", "LAK, whole hole": "0.00 0.00 0.00 0.01 0.02 0.07 0.19 0.36 0.59 0.83 0.95 0.92 0.74 0.61 0.56 0.55 0.59 0.69 0.76 0.74 0.77 0.87 0.85 0.71 0.57 0.42 0.35 0.34 0.34 0.35 0.33 0.32 0.32 0.31 0.27 0.25 0.23 0.23 0.25 0.28 0.29"}, "peaks_in_eV_(and_Mb)": {"r²SCAN, whole hole": "533.1 (1.01), 538.7 (0.93)", "r²SCAN, half a hole": "532.9 (1.10), 538.8 (1.12)", "LAK, whole hole": "533.1 (0.96), 538.7 (0.88)"}, "edge_eV": {"r²SCAN, whole hole": 531.21, "r²SCAN, half a hole": 531.09, "LAK, whole hole": 531.2}, "mean_energy_eV": {"r²SCAN, whole hole": 537.89, "r²SCAN, half a hole": 538.03, "LAK, whole hole": 537.9}}, "absorption_with_the_defect": {"cross-section_in_Mb_at_every_0.5_eV_from_528_eV": {"r²SCAN, whole hole": "0.00 0.00 0.00 0.00 0.00 0.00 0.00 0.01 0.03 0.07 0.14 0.28 0.52 0.89 1.26 1.31 1.01 0.76 0.78 0.88 0.91 0.94 0.93 0.83 0.79 0.80 0.76 0.70 0.62 0.51 0.46 0.43 0.38 0.37 0.39 0.34 0.26 0.21 0.22 0.23 0.23", "r²SCAN, half a hole": "0.00 0.00 0.00 0.00 0.00 0.00 0.00 0.02 0.04 0.08 0.14 0.22 0.37 0.59 0.74 0.87 0.87 0.77 0.80 0.91 1.00 1.12 1.13 1.06 1.04 1.05 1.07 1.04 0.89 0.75 0.66 0.53 0.47 0.51 0.52 0.42 0.31 0.27 0.28 0.27 0.26", "LAK, whole hole": "0.00 0.00 0.00 0.00 0.00 0.00 0.00 0.01 0.03 0.07 0.14 0.27 0.51 0.89 1.28 1.32 1.02 0.74 0.74 0.85 0.88 0.90 0.90 0.81 0.75 0.75 0.73 0.69 0.63 0.53 0.47 0.44 0.40 0.37 0.38 0.35 0.27 0.21 0.21 0.22 0.22"}, "peaks_in_eV_(and_Mb)": {"r²SCAN, whole hole": "535.3 (1.34), 538.7 (0.95)", "r²SCAN, half a hole": "535.7 (0.90), 538.7 (1.14), 541.1 (1.07), 544.8 (0.53)", "LAK, whole hole": "535.3 (1.36), 538.8 (0.91)"}, "edge_eV": {"r²SCAN, whole hole": 533.41, "r²SCAN, half a hole": 533.62, "LAK, whole hole": 533.44}, "mean_energy_eV": {"r²SCAN, whole hole": 539.07, "r²SCAN, half a hole": 539.8, "LAK, whole hole": 539.08}}, "change_from_the_perfect_film_eV": {"edge": {"r²SCAN, whole hole": 2.2, "r²SCAN, half a hole": 2.54, "LAK, whole hole": 2.23}, "mean energy": {"r²SCAN, whole hole": 1.18, "r²SCAN, half a hole": 1.77, "LAK, whole hole": 1.18}}, "run_times": ["r²SCAN ground state, with core levels and field gradients, in VASP, 2 runs (168 to 169 atoms): 531 to 802 s each on 16 vCPUs (AMD EPYC, Intel Xeon).", "r²SCAN single point with a core hole, and its absorption at that density, in VASP, 2 runs (168 to 169 atoms): 2,284 to 2,346 s each on 16 vCPUs (AMD EPYC, Intel Xeon).", "r²SCAN single point with half a core hole, and its absorption at that density, in VASP, 2 runs (168 to 169 atoms): 1,948 to 2,511 s each on 16 vCPUs (AMD EPYC, Intel Xeon).", "LAK single point with a core hole, and its absorption at that density, in VASP, 2 runs (168 to 169 atoms): 2,076 to 3,317 s each on 16 vCPUs (AMD EPYC).", "LAK ground state, with core levels and field gradients, in VASP, 2 runs (168 to 169 atoms): 638 to 1,071 s each on 16 vCPUs (AMD EPYC, Intel Xeon)."]}